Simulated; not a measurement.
{"formula": "Ca5CoO6", "space_group": "C2/m", "property": "surface energy and band edges", "of": {"face": "(1 3 1)", "termination": "Ca5CoO6, with Ca5CoO6 at 2.35 Å beneath it as cut"}, "method": {"name": "r²SCAN+U (U = 2.3 eV on Co) on a slab, with HSE06 for the band edges that are marked so", "program": "dft", "known_error": "Magnets with a gap are untested, and on ten faces of other crystals ionisation energies were on average 0.8 eV too low in r²SCAN and 0.4 eV off in HSE06, and up to 1.7 and 1.1 too low. No slab in those tests had a U."}, "notes": ["The slab was started in the crystal's magnetic order, and no other was tried at the face.", "The band edges are the crystal's own, and leave out the face's states in the gap.", "The moments are sizes, for each element's outermost atoms, however deep those lie. Each is within a sphere whose radius is about 0.4 of its atom's shortest bond, so a change in that bond at the face changes the value by that alone.", "The cut breaks 15.1 Ca–O (2.33 to 2.44 Å) and 3.0 Co–O (2.29 Å) bonds per nm², for the two new faces together.", "In the slab's middle, the orbitals that have a U started from the crystal's own filling. Near its faces they went on from a thinner slab's, which had started from that too. The free atoms were slightly shaken. The outer ions' other fillings weren't searched, and one may lie lower.", "The slab is bare and stoichiometric. A learned potential (PET-OMat) chose its cut and starting positions, from which r²SCAN+U relaxed it, with its middle held. A reconstruction may have been missed.", "The remaining notes are on the crystal's structure and ground state.", "In our tests on oxides, the gap in r²SCAN with a U missed measured ones by 0.5 eV on average, and was about as often too wide as too narrow.", "r²SCAN+U can choose the wrong magnetic order, or give one to a crystal that really has none."], "caution": "Some of these results are doubtful; see the notes after them.", "values": {"surface_energy_J_per_m2": 0.76, "ionisation_energy_eV": 4.17, "electron_affinity_eV": 0.96, "ionisation_energy_hse06_eV": 4.62, "electron_affinity_hse06_eV": 0.36, "gap_at_face_eV": 3.05, "filled_surface_states_above_valence_top_eV": 0.16, "tensile_surface_stress_averaged_over_directions_N_per_m": 2.1, "outer_atoms_move_out_from_slab_middle_A": {"O": -0.05, "Ca": 0.01, "Co": -0.24}, "moment_within_spheres_of_topmost_atoms_μB": {"Co": 2.6}, "their_moment_within_spheres_in_the_crystal_μB": {"Co": 2.67}}, "structure": {"cell": {"a": 5.76, "b": 10.001, "c": 5.757, "beta": 109.44}, "sites": [["Ca", "2a", 0, 0, 0], ["Ca", "4g", 0, 0.3361, 0], ["Ca", "4h", 0, 0.1675, 0.5], ["Co", "2d", 0, 0.5, 0.5], ["O", "4i", 0.2593, 0, 0.7417], ["O", "8j", 0.2434, 0.3385, 0.7457]], "relaxed_in": "r²SCAN+U (U = 2.3 eV on Co)", "starting_structure": "a calculated one from the Alexandria database", "slab": {"atoms": 96, "thickness_A": 18.8, "surface_cell": {"a": 7.44, "b": 9.4, "gamma": 108.4}}}, "ground_state": {"method": "r²SCAN+U", "program": "dft", "energy_above_hull_meV_per_atom": 39, "magnetic_order": "ferromagnetic", "kind_of_order_is_decided_in_this_method": false}, "notes_on_the_results": {"notes": ["In HSE06 the crystal and the slab may have their open shells in different states, so its band edges are less sure.", "The remaining notes are on the crystal's structure and ground state.", "The magnetic order is undecided, since the lowest states are too close to rank with confidence.", "The gap depends on the order: in r²SCAN+U and on the same k-points, another state, with opposed spins and no net moment, has a gap that is 0.14 eV wider."]}, "run_times": {"this_property": ["The learned potential PET-OMat, first guess at the structure, which DFT may not use (12 atoms): 7 s on 4 vCPUs (Intel Xeon).", "The learned potential PET-OMat, screening and relaxations of candidate slabs, 3 runs (at most 96 atoms): from 34 s (1 face) to 5.3 min (17 faces) on 16 vCPUs (AMD EPYC), summing to 6.5 min.", "r²SCAN+U relaxation in a fixed cell, 9 runs (spin-polarised): from 23 s (12 atoms, 88 k-points, 4 steps) to 9.8 min (96 atoms, 6 k-points, cell with vacuum, 5 steps) on 16 vCPUs (Intel Xeon), summing to 44 min.", "r²SCAN+U single point, 3 runs (12 atoms, spin-polarised): from 34 s (96 k-points) to 52 s (88 k-points) on 4 vCPUs (Intel Xeon), summing to 2.0 min.", "r²SCAN+U single point, 9 runs (spin-polarised, cell with vacuum): from 45 s (60 atoms, 4 k-points) to 4.2 min (48 atoms, 12 k-points) on 16 vCPUs (Intel Xeon), summing to 24 min.", "r²SCAN+U single point with band energies, 3 runs (spin-polarised, cell with vacuum): from 4.0 min (96 atoms, 8 k-points, bands at 17 k-points) to 12 min (72 atoms, 12 k-points, bands at 29 k-points) on 16 vCPUs, summing to 25 min.", "r²SCAN+U single point with band energies, 2 runs (12 atoms, bands at 1 k-point, spin-polarised): 16 s (36 k-points) and 19 s (48 k-points) on 4 vCPUs (Intel Xeon).", "HSE06 single point with band energies (12 atoms, 36 k-points, bands at 6 k-points, spin-polarised): 58 s on 16 vCPUs (Intel Xeon).", "HSE06 single point, 3 runs (spin-polarised, cell with vacuum): from 2.9 h (60 atoms, 4 k-points) to 4.7 h (48 atoms, 6 k-points) on 16 vCPUs (Intel Xeon), summing to 12 h.", "Together these used 216 vCPU-hours.", "These runs were for 3 cuts of its faces together."]}}